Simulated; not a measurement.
{"material": "amorphous SiO₂/largely crystalline HfO₂ with an oxide layer of 75% Y and 25% Sr", "family": "dipole layers between amorphous silica and largely crystalline hafnia", "design": {"dopant": "Sr", "codopant": "Y", "share": 75}, "added_cations_1e14_per_cm2": {"Sr": 1.81, "Y": 5.44}, "method": "Learned potentials made this structure. NEP89 quenched the two films, and PET-MAD relaxed them, and then, with every mass set to 25 u, melted the middle of the stack at 5000 K, held it at 3200 K for 4.5 ps, cooled it to 1400 K in 9 ps and then to 100 K, and relaxed it. r²SCAN at 500 eV (PAW, Γ point, dipole correction) then relaxed it for up to 12 steps, towards 0.12 eV/Å. Atoms tagged 0 stayed where the potentials put them, and those tagged 2 moved as one body. The undoped stacks' and crystalline oxides' values were calculated beforehand in the DFT code, with the same PAW files. A threshold shift is the vacuum step of a blank, which is the same stack with a layer of HfO₂, less this stack's.", "check_against_measurements": "This method missed its check: for six elements, differences between mean shifts were 0.32 V off, where 0.25 was allowed and predicting no change gives 0.44. That supports a large change's direction, and not its size. The other quantities are unchecked. Measured with Sr alone, in other stacks: the most negative of five caps of unknown dose (Kirsch et al., Applied Physics Letters, 2008), whose shifts were 0.25 to 0.6 V in size (Sivasubramani et al., VLSI Symposium 2007). Measured with Y alone, in other stacks: −0.14 V for 0.1 nm of its oxide, and −0.22 V for 0.7 nm (Zheng et al., IEEE Transactions on Electron Devices, 2022).", "limits": "There is no silicon channel, gate metal or fixed charge, and the layer was put at the interface by hand. The potentials have no explicit long-range electrostatics. PET-MAD's energies favour large dipoles more than r²SCAN's do, so it probably exaggerates differences between layers. The slab's free faces can set its gap. The melt's height is fixed by an assumed volume for each oxide, which the added thickness mostly repeats.", "note": "This is one small glass. Its step scatters from glass to glass by 0.6 to 1.2 V, depending on the layer, so only the mean of many is a prediction. A state's shares are as the DFT code divides it among the atoms, and another division would give other shares.", "zero_of_the_shifts": "The blank only adds HfO₂ to HfO₂, which should shift nothing, yet its vacuum step lies 0.26 ± 0.05 V from that of the stack with no layer, for an unknown cause. So the zero of these shifts is unsure by about that much, and those from the blank were mostly more negative than the measured ones.", "threshold_shift_of_all_cells_V": {"mean": -0.587, "standard_error": 0.08, "cells": 128, "mean_from_the_stack_with_no_layer": -0.322}, "r2SCAN": {"vacuum_step_hafnia_less_silica_eV": -0.352, "slab_gap_eV": 4.311, "highest_filled_state_shares": {"Si": 0.0, "O": 0.95, "Hf": 0.04, "Y": 0.01, "Sr": 0.0}, "lowest_empty_state_shares": {"Si": 0.24, "O": 0.68, "Hf": 0.03, "Y": 0.02, "Sr": 0.03}, "threshold_shift_V": -1.48, "largest_force_left_eV_per_angstrom": 0.104, "dopants": {"Sr": {"effective_coordination_number": 5.49, "oxygen_bond_angstrom": 2.576, "share_of_its_oxygens_on_Si": 0.73, "share_of_its_oxygens_on_Hf": 0.45}, "Y": {"effective_coordination_number": 5.23, "oxygen_bond_angstrom": 2.245, "share_of_its_oxygens_on_Si": 0.35, "share_of_its_oxygens_on_Hf": 0.73}}, "Si_O_Si_bridges": 43, "oxygens_on_one_Si": 10, "O_O_bonds": 0}, "structure_from_the_learned_potentials": {"cell_angstrom": [10.5, 10.5, 29.0], "elements": "Si O O O O Si O Si O O O O O O O O Si O O O O Si Si O Si Si Si Si O O O O O O O O O Si O O O Si Si O O O Si O Si Si Si Si O O Si O O O O O O O Si Si O O Si Si O Si O O Hf O O O Hf O O Hf O Hf Hf Hf O O O Hf Hf Hf O O O O O O O O O O O Hf O Hf Hf O O O Hf Hf O Hf O Hf O O O O O Hf Hf O O O O O Hf O O O O Hf Hf O Hf O O O O O O O Hf Hf Y Y Sr O O Y O O O Y O O O Y O Sr Y O O", "tags": "1111100110011010000000000111011101111111110010011001101101101011000000012121111111212112121212121221222211211111112122222122211122122111222212221111111111111111111", "positions_angstrom": [[1.488, 9.562, 11.257], [5.969, 3.472, 10.775], [8.383, 10.167, 13.176], [1.787, 7.955, 11.159], [4.014, 0.19, 10.084], [8.188, 0.898, 6.658], [1.486, 5.811, 5.009], [4.039, 0.419, 11.682], [9.891, 6.73, 11.146], [5.612, 6.841, 7.005], [10.018, 4.666, 8.268], [8.444, 3.516, 9.99], [9.44, 4.94, 13.019], [2.063, 1.444, 7.629], [8.56, 9.287, 10.418], [3.98, 1.221, 5.68], [5.26, 0.381, 6.251], [0.76, 6.857, 7.324], [5.217, 0.581, 7.851], [10.128, 4.132, 5.761], [8.543, 2.496, 6.984], [6.962, 6.324, 7.804], [1.515, 7.2, 5.918], [6.756, 0.891, 5.845], [4.861, 9.972, 8.959], [1.008, 6.529, 11.016], [9.634, 2.471, 10.417], [9.028, 0.028, 14.771], [9.312, 0.175, 5.683], [2.607, 10.286, 12.197], [7.477, 5.598, 11.42], [4.111, 2.005, 11.995], [3.102, 7.544, 6.131], [0.076, 9.768, 11.973], [5.238, 10.095, 12.33], [2.749, 9.458, 16.55], [6.208, 9.333, 9.595], [0.424, 4.245, 12.691], [1.461, 10.272, 9.809], [10.433, 1.781, 9.157], [6.574, 5.4, 9.09], [5.32, 3.094, 12.232], [1.259, 4.335, 5.722], [4.125, 8.691, 8.266], [1.453, 5.838, 9.621], [7.865, 5.227, 6.938], [2.407, 1.551, 5.998], [8.159, 7.352, 13.165], [8.764, 6.218, 12.225], [0.943, 5.465, 8.145], [9.067, 4.085, 7.017], [7.721, 9.178, 9.013], [6.371, 2.512, 13.282], [0.387, 9.993, 7.548], [9.06, 10.22, 11.689], [0.987, 3.665, 14.052], [1.448, 0.438, 5.302], [8.917, 1.259, 11.21], [4.489, 1.101, 15.377], [7.754, 7.709, 8.236], [0.167, 3.225, 11.429], [8.077, 10.421, 8.003], [7.144, 4.456, 10.293], [4.854, 5.146, 14.246], [0.643, 8.482, 5.365], [5.111, 9.277, 5.926], [0.287, 9.986, 5.924], [4.492, 8.036, 6.809], [2.027, 2.975, 5.265], [0.948, 0.635, 8.549], [1.867, 4.512, 7.225], [3.801, 6.364, 14.35], [8.498, 9.625, 22.453], [4.434, 4.003, 15.327], [4.617, 9.618, 23.939], [8.038, 1.249, 15.158], [10.161, 0.814, 19.849], [5.765, 8.625, 14.607], [8.737, 2.576, 20.352], [2.231, 6.251, 18.666], [6.588, 3.44, 17.049], [5.029, 7.78, 19.924], [0.664, 0.864, 23.55], [2.313, 9.612, 18.61], [7.383, 0.876, 22.17], [1.277, 4.426, 18.275], [8.765, 6.067, 20.299], [5.915, 0.871, 23.563], [4.807, 2.438, 16.821], [3.255, 6.11, 22.459], [3.591, 9.703, 20.285], [1.808, 9.612, 23.977], [6.339, 5.756, 14.381], [4.618, 6.113, 23.941], [0.749, 6.13, 20.093], [1.81, 6.109, 23.978], [6.076, 9.455, 19.642], [7.063, 6.125, 23.991], [1.813, 2.61, 23.977], [3.536, 6.033, 20.3], [4.668, 4.369, 21.976], [0.666, 7.862, 23.554], [4.664, 0.866, 21.978], [0.665, 4.362, 23.553], [2.235, 2.609, 18.67], [0.837, 9.672, 20.1], [4.621, 2.621, 23.932], [6.091, 2.685, 19.904], [7.67, 2.5, 18.545], [10.129, 7.917, 19.873], [8.904, 4.138, 18.289], [5.044, 0.784, 19.796], [8.92, 0.95, 18.232], [10.156, 4.397, 19.862], [9.91, 0.876, 21.966], [3.496, 2.65, 20.365], [9.915, 7.87, 21.97], [4.668, 7.861, 21.981], [9.868, 9.625, 23.924], [5.914, 4.372, 23.565], [8.501, 6.125, 22.459], [5.986, 6.023, 19.514], [7.386, 7.873, 22.173], [7.064, 2.623, 23.985], [7.06, 9.623, 23.983], [3.782, 7.888, 18.427], [4.891, 4.318, 19.919], [1.202, 0.822, 18.167], [2.137, 0.862, 22.162], [9.869, 6.12, 23.932], [3.971, 3.936, 18.201], [8.499, 2.626, 22.455], [3.254, 9.612, 22.46], [8.798, 9.668, 20.299], [7.481, 7.467, 15.206], [8.916, 7.888, 18.314], [9.912, 4.373, 21.97], [2.141, 7.86, 22.169], [7.385, 4.378, 22.175], [2.137, 4.361, 22.164], [0.74, 2.6, 20.041], [9.871, 2.621, 23.926], [5.916, 7.869, 23.568], [3.253, 2.613, 22.455], [2.267, 4.556, 15.629], [2.063, 0.701, 15.603], [7.971, 3.791, 14.964], [6.417, 7.678, 17.031], [1.39, 5.475, 12.185], [6.158, 0.4, 14.183], [1.172, 7.937, 18.418], [6.223, 1.016, 17.98], [4.685, 4.512, 12.735], [7.667, 9.613, 18.023], [8.459, 5.998, 16.019], [8.456, 9.252, 15.652], [2.636, 6.303, 16.714], [7.787, 6.065, 18.111], [2.516, 2.599, 16.552], [5.579, 7.618, 12.452], [4.197, 7.831, 16.146], [3.752, 1.079, 18.304], [0.089, 0.295, 14.832]]}, "structure_after_r2SCAN": {"cell_angstrom": [10.5, 10.5, 29.0], "elements": "Si O O O O Si O Si O O O O O O O O Si O O O O Si Si O Si Si Si Si O O O O O O O O O Si O O O Si Si O O O Si O Si Si Si Si O O Si O O O O O O O Si Si O O Si Si O Si O O Hf O O O Hf O O Hf O Hf Hf Hf O O O Hf Hf Hf O O O O O O O O O O O Hf O Hf Hf O O O Hf Hf O Hf O Hf O O O O O Hf Hf O O O O O Hf O O O O Hf Hf O Hf O O O O O O O Hf Hf Y Y Sr O O Y O O O Y O O O Y O Sr Y O O", "tags": "1111100110011010000000000111011101111111110010011001101101101011000000012121111111212112121212121221222211211111112122222122211122122111222212221111111111111111111", "positions_angstrom": [[1.492, 9.52, 11.234], [5.97, 3.364, 10.712], [8.406, 10.068, 13.141], [1.784, 7.915, 11.127], [3.997, 0.163, 10.079], [8.188, 0.898, 6.658], [1.486, 5.811, 5.009], [4.045, 0.347, 11.685], [9.889, 6.668, 11.092], [5.612, 6.841, 7.005], [10.018, 4.666, 8.268], [8.428, 3.452, 9.917], [9.434, 4.867, 12.941], [2.063, 1.444, 7.629], [8.578, 9.254, 10.388], [3.98, 1.221, 5.68], [5.26, 0.381, 6.251], [0.76, 6.857, 7.324], [5.217, 0.581, 7.851], [10.128, 4.132, 5.761], [8.543, 2.496, 6.984], [6.962, 6.324, 7.804], [1.515, 7.2, 5.918], [6.756, 0.891, 5.845], [4.861, 9.972, 8.959], [1.01, 6.485, 11.006], [9.62, 2.433, 10.385], [9.069, -0.111, 14.742], [9.312, 0.175, 5.683], [2.608, 10.222, 12.188], [7.466, 5.506, 11.363], [4.117, 1.928, 11.993], [3.102, 7.544, 6.131], [0.085, 9.716, 11.943], [5.231, 9.985, 12.295], [2.831, 9.192, 16.464], [6.215, 9.342, 9.576], [0.422, 4.186, 12.643], [1.464, 10.266, 9.801], [10.411, 1.762, 9.113], [6.557, 5.357, 9.053], [5.36, 2.982, 12.19], [1.259, 4.335, 5.722], [4.125, 8.691, 8.266], [1.482, 5.813, 9.608], [7.865, 5.227, 6.938], [2.407, 1.551, 5.998], [8.136, 7.256, 13.095], [8.752, 6.136, 12.154], [0.943, 5.465, 8.145], [9.067, 4.085, 7.017], [7.723, 9.177, 9.006], [6.424, 2.365, 13.206], [0.387, 9.993, 7.548], [9.074, 10.173, 11.664], [0.928, 3.55, 13.997], [1.448, 0.438, 5.302], [8.935, 1.216, 11.197], [4.543, 0.919, 15.274], [7.754, 7.709, 8.236], [0.177, 3.193, 11.356], [8.077, 10.421, 8.003], [7.12, 4.377, 10.236], [4.85, 5.02, 14.205], [0.643, 8.482, 5.365], [5.111, 9.277, 5.926], [0.287, 9.986, 5.924], [4.492, 8.036, 6.809], [2.027, 2.975, 5.265], [0.948, 0.635, 8.549], [1.867, 4.512, 7.225], [3.894, 6.32, 14.185], [8.61, 9.333, 22.319], [4.384, 3.869, 15.256], [4.73, 9.326, 23.805], [8.099, 1.117, 15.135], [10.256, 0.533, 19.719], [5.831, 8.487, 14.559], [8.834, 2.292, 20.199], [2.348, 5.972, 18.553], [6.636, 3.237, 16.947], [5.139, 7.511, 19.803], [0.776, 0.572, 23.416], [2.405, 9.318, 18.519], [7.495, 0.584, 22.036], [1.366, 4.149, 18.102], [8.876, 5.769, 20.152], [6.027, 0.579, 23.43], [4.863, 2.237, 16.722], [3.368, 5.817, 22.325], [3.694, 9.432, 20.158], [1.921, 9.319, 23.844], [6.35, 5.588, 14.414], [4.73, 5.821, 23.807], [0.864, 5.827, 19.965], [1.922, 5.816, 23.844], [6.165, 9.193, 19.533], [7.175, 5.833, 23.858], [1.925, 2.318, 23.843], [3.649, 5.746, 20.176], [4.78, 4.077, 21.842], [0.778, 7.57, 23.42], [4.776, 0.574, 21.844], [0.777, 4.069, 23.419], [2.33, 2.324, 18.576], [0.935, 9.383, 19.987], [4.733, 2.329, 23.799], [6.199, 2.42, 19.768], [7.769, 2.226, 18.394], [10.23, 7.62, 19.741], [9.009, 3.859, 18.124], [5.141, 0.53, 19.675], [9.026, 0.677, 18.1], [10.248, 4.116, 19.72], [10.023, 0.584, 21.832], [3.616, 2.353, 20.236], [10.027, 7.578, 21.837], [4.78, 7.569, 21.847], [9.98, 9.333, 23.79], [6.026, 4.079, 23.432], [8.613, 5.833, 22.325], [6.094, 5.753, 19.397], [7.498, 7.581, 22.039], [7.176, 2.33, 23.852], [7.172, 9.33, 23.849], [3.862, 7.614, 18.33], [5.014, 4.052, 19.802], [1.306, 0.536, 18.059], [2.249, 0.569, 22.028], [9.981, 5.827, 23.798], [4.031, 3.69, 18.107], [8.611, 2.334, 22.321], [3.366, 9.32, 22.326], [8.9, 9.387, 20.156], [7.535, 7.288, 15.148], [9.014, 7.605, 18.191], [10.024, 4.081, 21.836], [2.253, 7.568, 22.035], [7.498, 4.086, 22.041], [2.249, 4.069, 22.03], [0.84, 2.329, 19.927], [9.983, 2.329, 23.792], [6.029, 7.576, 23.434], [3.366, 2.321, 22.321], [2.182, 4.266, 15.67], [2.117, 0.428, 15.561], [8.013, 3.628, 14.867], [6.502, 7.451, 16.965], [1.393, 5.425, 12.168], [6.221, 0.22, 14.14], [1.269, 7.644, 18.3], [6.322, 0.759, 17.851], [4.749, 4.406, 12.683], [7.759, 9.346, 17.947], [8.565, 5.82, 15.892], [8.498, 9.091, 15.582], [2.76, 6.038, 16.602], [7.875, 5.789, 17.986], [2.58, 2.32, 16.463], [5.493, 7.466, 12.462], [4.28, 7.605, 16.061], [3.853, 0.833, 18.176], [0.135, 0.114, 14.769]]}, "run_times": ["melt and quench of 2 cells with the learned potential PET-MAD, 64 runs (163 atoms): 2,223 to 6,086 s each on 4 vCPUs (AMD EPYC, Intel Xeon).", "r²SCAN relaxation, 128 runs (163 atoms): 107 to 1,267 s each on 16 vCPUs (AMD EPYC, Intel Xeon).", "HSE06 single point, 4 runs (163 atoms): 440 to 743 s each on 16 vCPUs (AMD EPYC)."]}